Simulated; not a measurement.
{"formula": "Cu2TiF8", "space_group": "C2/m", "property": "altermagnetism and spin splitting", "method": {"name": "r²SCAN+U+rVV10 (U = 3 eV on Cu and 1.4 eV on Ti)", "program": "dft", "known_error": "Its classing of a given order agreed with a second analysis for all 137 antiferromagnets in our tests, so it is as sure as the calculated order and structure."}, "notes": ["The remaining notes are on the crystal's structure and ground state.", "In our tests on five chlorides and bromides, the gap in r²SCAN with a U was up to 1.5 eV too narrow. We have tested no fluoride, whose gap may be several eV too narrow.", "r²SCAN+U+rVV10 can choose the wrong magnetic order, or give one to a crystal that really has none."], "structure": {"cell": {"a": 7.968, "b": 7.014, "c": 4.76, "beta": 103.31}, "sites": [["Cu", "4i", 0.3247, 0, 0.5327], ["Ti", "2a", 0, 0, 0], ["F", "4i", 0.1693, 0, 0.7836], ["F", "4i", 0.441, 0, 0.2384], ["F", "8j", 0.1295, 0.1781, 0.255]], "relaxed_in": "r²SCAN+U+rVV10 (U = 3 eV on Cu and 1.4 eV on Ti)", "starting_structure": "a calculated one from the Alexandria database"}, "values": {"is_altermagnet": false, "largest_spin_moment_within_a_sphere_μB": 0.79}, "ground_state": {"method": "r²SCAN+U+rVV10", "program": "dft", "energy_above_hull_meV_per_atom": 85, "magnetic_order": "antiferromagnetic"}, "notes_on_the_results": {"notes": ["In the calculated order, spins are parallel out to 3.69 Å, and opposed in all of the Cu–Cu pairs at 4.68 Å and in all at 4.76 Å. The real crystal's pattern can be another.", "It isn't an altermagnet, since a translation takes one spin's atoms to the other's, which makes the two spins' bands the same at every k-point. None of the orders that were searched is one."]}}